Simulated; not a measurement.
{"formula": "KNaPdCl6", "space_group": "P312", "property": "effective masses", "method": {"name": "r²SCAN+rVV10 without spin–orbit coupling or phonons, as the bare bands' conductivity masses, averaged over each edge's carriers at 300 K", "program": "The DFT code and BoltzTraP2 26.3.1"}, "notes": ["A carrier's mass is the harmonic mean over directions.", "The distance to the next band is the least at one k-point, among the states within 0.1 eV of the edge.", "Coordinates of k are in the reciprocal axes of the conventional cell.", "The remaining notes are on the crystal's structure and ground state.", "In our tests on compounds of Rh, Ir, Pd, Pt or Au with oxygen or a halogen, the gap in r²SCAN+rVV10 was typically 30 to 50% narrower than HSE06's, which may itself be too wide."], "caution": "Some of these results are doubtful; see the notes after them.", "values": {"electron_mass_mₑ": 6.0, "electron_masses_by_direction_mₑ": {"in the ab plane": 7.5, "along c": 4.2}, "electron_density_of_states_mass_mₑ": 10, "effective_density_of_conduction_states_at_300_K_per_cm3": 8.5e+20, "conduction_bottom_at": "near k = (0.67, −0.33, 0.29)", "distance_to_the_next_conduction_band_eV": 0.04, "hole_mass_mₑ": 6.0, "hole_masses_by_direction_mₑ": {"in the ab plane": 8.0, "along c": 4.0}, "hole_density_of_states_mass_mₑ": 10, "effective_density_of_valence_states_at_300_K_per_cm3": 8e+20, "valence_top_at": "M", "distance_to_the_next_valence_band_eV": 0.02}, "structure": {"cell": {"a": 6.687, "c": 6.433}, "sites": [["K", "1a", 0, 0, 0], ["Na", "1d", "1/3", "2/3", 0.5], ["Pd", "1f", "2/3", "1/3", 0.5], ["Cl", "6l", 0.3887, 0.0457, 0.7111]], "relaxed_in": "r²SCAN+rVV10", "starting_structure": "a calculated one from the Alexandria database"}, "ground_state": {"method": "r²SCAN+rVV10", "program": "dft", "energy_above_hull_meV_per_atom": 78, "magnetic_order": "none"}, "notes_on_the_results": {"on_the_method": {"known_error": "We have no test on bands as narrow as its electrons' and holes', whose masses depend strongly on the functional, and whose real carriers often hop as small polarons."}}, "run_times": {"this_property": ["r²SCAN+rVV10 single point with band energies, 2 runs (9 atoms, 4×4×4 k-mesh): 9 s (bands at 1 k-point) and 12 s (bands at 37 k-points) on 4 vCPUs (Intel Xeon).", "r²SCAN+rVV10 single point with band energies, 3 runs (9 atoms, 4×4×4 k-mesh): from 11 s (bands at 152 k-points) to 31 s (bands at 320 k-points) on 16 vCPUs (Intel Xeon), summing to 61 s.", "BoltzTraP2, band interpolation and Boltzmann transport (9 atoms, 8 bands, 149 irreducible k-points): 4 s on 4 vCPUs (Intel Xeon).", "Together these used 18 vCPU-minutes."]}}